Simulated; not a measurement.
{"formula": "SrAg2Al", "space_group": "R-3m", "property": "orbital make-up of the electronic states", "method": {"name": "r²SCAN, with Löwdin's projections of the states", "program": "our DFT code", "known_error": "In our tests on 61 crystals, our DFT code and VASP agreed within 0.05 eV on a centre and 1 point on a share nine times in ten, but another choice of orbitals often changes a share by 10 to 60% of itself, and typically moves a centre by 0.1 eV, or by 0.3 for an early metal's d and 0.7 for a metal's p."}, "notes": ["Our DFT code projects the states on free atoms' orbitals, made orthogonal by Löwdin's method, and our own script averages over energy, so counts and shares are approximate.", "A shell's centre is the mean energy of the middle 80% of its filled states, over all its element's atoms, and its marks are the means around their 10% and 90% points. Its count includes its share of the bonds, so a formally empty shell has one too.", "Energies are from the Fermi level, and states are counted down to −12 eV, or −17 for Al 3p. A shell may have gaps between its marks, so its centre is a mean and needn't be a level. Weight in a distant band can pull a mark far out, and the centre too.", "Densities of states are of both spins, and are converged to about 5%, except beside narrow peaks and in dips. Those at the Fermi level are averaged over about 0.1 eV, so beside a steep edge they take in its tail.", "The rest of the states lies in shells that aren't named, such as most elements' outer s, or in no orbital, as between the atoms. Most metals' empty p shells aren't projected on, so their neighbours' counts and shares take in part of that weight.", "The empty d shell of Sr is projected on for the shares, and not for the counts.", "The d shell of Sr is wide enough to take in part of the neighbours' states, so its weight at the Fermi level can be too high."], "structure": {"cell": {"a": 4.583, "c": 16.285}, "sites": [["Sr", "3a", 0, 0, 0], ["Ag", "6c", 0, 0, 0.1975], ["Al", "3b", 0, 0, 0.5]], "relaxed_in": "r²SCAN", "starting_structure": "a calculated one from the Alexandria database"}, "values": {"filled_shells": {"Ag 4d": {"electrons_per_atom": 9.8, "centre_eV": -5.3, "lower_mark_eV": -6.3, "upper_mark_eV": -4.4}, "Al 3p": {"electrons_per_atom": 3.0, "centre_eV": -2.17, "lower_mark_eV": -5.9, "upper_mark_eV": -0.3}}, "states_at_the_fermi_level_per_eV_per_atom": 0.48, "mean_states_per_eV_per_atom_in_ranges_from_the_fermi_level": {"−1.5 to 0 eV": 0.42, "−0.3 to 0 eV": 0.49, "0 to 0.3 eV": 0.44, "0 to 1.5 eV": 0.48}, "shares_at_the_fermi_level_percent": {"Al 3p": 48, "Sr 4d": 26, "Ag 4d": 7, "the rest": 19}, "states_at_the_fermi_level_per_eV_per_atom_of_its_element": {"Sr 4d": 0.49, "Ag 4d": 0.07, "Al 3p": 0.92}}, "ground_state": {"method": "r²SCAN", "program": "our DFT code", "energy_above_hull_meV_per_atom": 35, "magnetic_order": "none"}, "notes_on_the_results": {"notes": ["Within 1.5 eV of the Fermi level the density of states, per eV and atom and averaged over about 0.1 eV, is highest (0.66) at +1.30 eV. Within 1.5 eV of the Fermi level it is lowest (0.30) at +0.45 eV."]}, "run_times": {"this_property": ["Our DFT code, r²SCAN single point with density of states, 2 runs (4 atoms, 9×9×9 k-mesh, 17×17×17 k-mesh for the density of states): 41 s each on 4 vCPUs (Intel Xeon).", "Of these, the runs added for the analysis of the shells (methods run: r²SCAN) used 2.7 vCPU-minutes.", "Of these, the runs added for the analysis of the Fermi level (methods run: r²SCAN) used 2.7 vCPU-minutes.", "A calculation may also rest on runs that weren't added for it."]}}